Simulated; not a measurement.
{"formula": "Li2SnP6O18", "space_group": "P1", "property": "relaxed structure and formation energy", "method": {"name": "r²SCAN", "program": "dft", "known_error": "On oxides and halides in our tests, it missed measured formation enthalpies by 0.07 eV per atom and volumes by 1% on average. Its competing phases and elements may have used any of our builds. Put on one zero, their energies agreed within 0.13 meV per atom in nine of ten, but about one magnetic run in fifty ended in another state."}, "notes": ["A learned potential took the relaxation's first steps, and DFT finished it. No distortion of lower symmetry was looked for, except any that an order of spins or orbitals brings, so the crystal may be unstable against one.", "The values with spin–orbit coupling rest on a further run, with no atom moved. All the others leave it out.", "The hull is built from a list of measured and predicted phases of these elements, in the same method. Most of those were relaxed by a learned potential and then loosely by DFT, which in a few left the potential's cell as it was.", "A label such as Li1 counts that element's sites, in the structure's order.", "The formation energy is relative to bcc Li, grey Sn, black P (measured enthalpies usually start from red P or else from white P, which lies higher) and O₂ molecules.", "The gap in r²SCAN is typically 20 to 30% too narrow, by our tests."], "structure": {"cell": {"a": 7.168, "b": 7.49, "c": 7.531, "alpha": 89.32, "beta": 73.93, "gamma": 67.85}, "sites": [["Li", "1a", 0, 0, 0], ["Li", "1a", 0.1812, 0.8263, 0.2679], ["Sn", "1a", 0.4885, 0.3992, 0.6551], ["P", "1a", 0.0489, 0.5637, 0.0115], ["P", "1a", 0.3566, 0.8744, 0.6376], ["P", "1a", 0.443, 0.1201, 0.3525], ["P", "1a", 0.6567, 0.5307, 1.0035], ["P", "1a", 0.7458, 0.9386, 0.5451], ["P", "1a", 0.8877, 0.3122, 0.2468], ["O", "1a", 0.0033, 0.4579, 0.1938], ["O", "1a", 0.0306, 0.1069, 0.2234], ["O", "1a", 0.0622, 0.7465, 0.0634], ["O", "1a", 0.2059, 0.0104, 0.7985], ["O", "1a", 0.2362, 0.4172, 0.8694], ["O", "1a", 0.3371, 0.9719, 0.449], ["O", "1a", 0.3423, 0.6797, 0.6158], ["O", "1a", 0.3556, 0.3015, 0.4903], ["O", "1a", 0.4372, 0.1403, 0.1622], ["O", "1a", 0.4732, 0.6667, 0.1449], ["O", "1a", 0.5977, 0.8241, 0.6287], ["O", "1a", 0.6348, 0.4683, 0.8244], ["O", "1a", 0.6665, 0.1203, 0.6792], ["O", "1a", 0.6811, 0.0038, 0.3599], ["O", "1a", 0.7304, 0.3998, 0.4327], ["O", "1a", 0.7703, 0.3328, 0.0886], ["O", "1a", 0.8455, 0.6065, 0.9433], ["O", "1a", 0.9693, 0.8126, 0.4976]], "relaxed_in": "r²SCAN", "before_relaxation": {"source": "a calculated one from the Alexandria database", "space_group": "P1", "cell": {"a": 7.271, "b": 7.613, "c": 7.72, "alpha": 89.26, "beta": 73.46, "gamma": 67.66}, "sites": [["Li", "1a", 0, 0, 0], ["Li", "1a", 0.1834, 0.8287, 0.2624], ["Sn", "1a", 0.498, 0.3991, 0.6575], ["P", "1a", 0.0525, 0.5633, 0.0119], ["P", "1a", 0.3652, 0.8736, 0.6419], ["P", "1a", 0.4452, 0.1228, 0.365], ["P", "1a", 0.6641, 0.5297, 0.9986], ["P", "1a", 0.7516, 0.9405, 0.5474], ["P", "1a", 0.8891, 0.3135, 0.2438], ["O", "1a", 0.0049, 0.4575, 0.1906], ["O", "1a", 0.0318, 0.1091, 0.2174], ["O", "1a", 0.0572, 0.7474, 0.0662], ["O", "1a", 0.2133, 0.0063, 0.8023], ["O", "1a", 0.246, 0.4193, 0.8744], ["O", "1a", 0.3432, 0.9723, 0.4574], ["O", "1a", 0.3536, 0.6795, 0.6179], ["O", "1a", 0.357, 0.3024, 0.5026], ["O", "1a", 0.4358, 0.1451, 0.179], ["O", "1a", 0.4772, 0.6706, 0.1312], ["O", "1a", 0.6055, 0.8257, 0.6316], ["O", "1a", 0.6523, 0.4608, 0.8204], ["O", "1a", 0.6746, 0.1198, 0.6813], ["O", "1a", 0.6842, 0.0074, 0.3672], ["O", "1a", 0.7355, 0.3997, 0.4295], ["O", "1a", 0.7696, 0.3363, 0.0902], ["O", "1a", 0.8554, 0.6007, 0.9391], ["O", "1a", 0.9749, 0.8149, 0.4962]]}}, "values": {"formation_energy_eV_per_atom": -2.255, "energy_above_hull_meV_per_atom": 33, "cohesive_energy_eV_per_atom": 5.14, "band_gap_eV": 4.69, "gap_is_direct": false, "least_direct_gap_eV": 4.74, "density_g_per_cm3": 2.81, "volume_Å3_per_atom": 13.25, "magnetic_order": "none", "formation_energy_with_spin_orbit_eV_per_atom": -2.254, "band_gap_with_spin_orbit_eV": 4.69, "least_direct_gap_with_spin_orbit_eV": 4.74, "dimensions_of_bonding": 3, "is_polar": true, "nearest_neighbours_Å": {"P–O": 1.45, "Li–O": 1.82, "Sn–O": 2.02}, "neighbours": {"Li1": "4 O (3 at 1.82 to 1.97 and 1 at 2.39 Å) [LiO₄, with angles of 68 to 146°]", "Li2": "5 O (4 at 1.93 to 2.14 and 1 at 2.47 Å)", "Sn": "6 O at 2.02 to 2.05 Å [SnO₆ octahedron, angles 85 to 95°]", "P1, P2, P3, P4, P5 and P6": "4 O at 1.45 to 1.63 Å", "O1, O11, O14 and O17": "2 P at 1.59 to 1.61 Å (125 to 132° apart)", "O2": "1 P at 1.47 Å and 2 Li at 1.97 and 2.04 Å", "O3": "1 P at 1.47 Å and 2 Li at 1.87 and 2.14 Å", "O4, O10 and O18": "1 P at 1.46 to 1.47 Å and 1 Li at 1.82 to 1.99 Å", "O5, O7, O8, O12, O13 and O15": "1 P at 1.50 to 1.53 Å and 1 Sn at 2.02 to 2.05 Å (P–O–Sn 130 to 156°)", "O6 and O16": "2 P at 1.61 to 1.63 Å (127 to 128° apart) and 1 Li at 2.39 to 2.47 Å", "O9": "1 P at 1.45 Å"}, "shortest_distances_of_other_pairs_Å": {"Li–Li": 2.75}, "lowest_mixture_of_other_formulas": [{"formula": "SnP2O7", "space_group": "P-1", "share_of_atoms": 0.37, "formation_energy_eV_per_atom": -2.238, "structure_is_from": "the Materials Project"}, {"formula": "LiPO3", "space_group": "P2/c", "share_of_atoms": 0.37, "formation_energy_eV_per_atom": -2.458}, {"formula": "P2O5", "space_group": "Pnma", "share_of_atoms": 0.259, "formation_energy_eV_per_atom": -2.118, "structure_is_from": "the Materials Project"}], "energy_above_that_mixture_meV_per_atom": 33}, "notes_on_the_results": {"notes": ["Through its 4 O, Li1 shares edges with 1 Li and 1 P, and corners with 3 P. Through its 5 O, Li2 shares an edge with 1 Li, and corners with 6 P. Through its 6 O, Sn shares corners with 6 P. Through their 4 O, P1, P2 and P4 each share corners with 2 Li, 1 Sn and 2 P (P–O–P 127 to 132°). Through their 4 O, P3 and P5 each share corners with 1 Li, 1 Sn and 2 P (P–O–P 125 to 130°). Through its 4 O, P6 shares an edge with 1 Li, and corners with 1 Li, 1 Sn and 2 P (P–O–P 127 to 132°).", "No moments survive from a start with parallel spins.", "The band gap is indirect, from the zone-boundary point k = (0.5, 0.5, 0.5) to Γ. The least direct gap lies at Γ. Here k is in the reciprocal axes of the conventional cell."]}, "run_times": {"relaxation_and_ground_state": ["The learned potential PET-MAD, first guess at the structure, which DFT may not use (27 atoms): 15 s on 4 vCPUs (AMD EPYC).", "r²SCAN single point, 2 runs (27 atoms): 18 s (36 k-points, spin-polarised) and 27 s (120 k-points) on 16 vCPUs (Intel Xeon).", "r²SCAN single point (27 atoms, 18 k-points): 20 s on 4 vCPUs (Intel Xeon).", "r²SCAN relaxation (27 atoms, 36 k-points, 9 steps): 25 s on 16 vCPUs (Intel Xeon).", "r²SCAN single point with band energies, 2 runs (27 atoms, 36 k-points): 29 s (bands at 125 k-points) and 38 s (bands at 14 k-points) on 16 vCPUs (Intel Xeon).", "r²SCAN+SOC single point with band energies (27 atoms, 18 k-points, bands at 14 k-points): 50 s on 16 vCPUs (Intel Xeon).", "Together these used 52 vCPU-minutes."]}}